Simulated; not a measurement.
{"formula": "Tl2Cu2ThSe4", "space_group": "C2/m", "property": "refractive index and optical absorption", "method": {"name": "r²SCAN+rVV10 by independent particles, moved to HSE06's gap, without excitons, local fields, phonons or spin–orbit coupling", "program": "dft", "known_error": "In our tests on 54 crystals with direct gaps over 1.2 eV, it missed the refractive index measured below the gap by 3% on average, while Abbe numbers were about a quarter too high, and absorption near the edge was often only half the measured."}, "notes": ["If p, d or f levels of Tl form a band edge, spin–orbit coupling mixes them, which can brighten a weak or forbidden transition, though not one that parity forbids, and can shrink the spread between polarisations.", "The onsets share the error of HSE06's gap. In our tests on 80 compounds of Cu or Ag, HSE06 missed the measured gap by 0.35 eV on average, and was usually too narrow.", "The remaining notes are on the crystal's structure and ground state.", "r²SCAN+rVV10 puts Cu's and Ag's filled d levels too high, so such a compound's gap is typically 0.6 to 1.1 eV too narrow, and can close.", "With spin–orbit coupling a gap in r²SCAN+rVV10 is usually too narrow, so it needn't be nearer the real one than the gap without."], "caution": "Some of these results are doubtful; see the notes after them.", "values": {"refractive_index_at_long_wavelengths": 2.94, "electronic_permittivity": 8.65, "refractive_index_at_589_nm": 3.39, "refractive_index_at_589_nm_by_polarisation": {"along b": 3.31, "nearly perpendicular to the ab plane": 3.39, "at 9° from a": 3.48}, "birefringence_at_long_wavelengths": 0.074, "birefringence_at_589_nm": 0.176, "abbe_number": null, "onset_of_direct_absorption_at_1_per_μm_eV": 2.03, "onset_above_band_gap_eV": 0.27, "onset_of_direct_absorption_at_10_per_μm_eV": 2.72, "direct_absorption_at_589_nm_per_μm": 1.5, "efficiency_of_an_ideal_solar_cell_0.5_μm_thick_by_direct_absorption_percent": 18.5}, "structure": {"cell": {"a": 14.889, "b": 4.119, "c": 7.893, "beta": 109.59}, "sites": [["Tl", "4i", 0.1401, 0, 0.5693], ["Cu", "4i", 0.3153, 0, 0.0065], ["Th", "2a", 0, 0, 0], ["Se", "4i", 0.2044, 0, 0.1836], ["Se", "4i", 0.4744, 0, 0.2398]], "relaxed_in": "r²SCAN+rVV10", "starting_structure": "a calculated one from the Alexandria database"}, "ground_state": {"method": "r²SCAN+rVV10", "program": "dft", "energy_above_hull_meV_per_atom": 4, "magnetic_order": "none"}, "notes_on_the_results": {"notes": ["Every transition is moved up by 0.54 eV, which makes the least direct gap 1.75 eV, as in HSE06. That is also its band gap.", "The transition across r²SCAN+rVV10's least direct gap, at Γ, is forbidden or nearly so: its Kane energy 2|p|²/m is under 0.01 eV. The first transition at that point whose mean Kane energy is 1 eV or more lies 1.41 eV higher.", "Some polarisation reaches 1 per μm at 1.96 eV, and at 2.38 eV all of them do, a spread of 0.42 eV. The first polarisation lies along b and the last along b, 0° apart.", "Up to 9 eV, the mean ε₂, smoothed by 0.1 eV, has peaks of 12 at 3.5 eV and 10 at 5.8 eV.", "Light of 589 nm lies above the direct gap, so the index there is the real part of a complex one, which we haven't tested and which can change fast with the wavelength. The mean index rises by 0.4209 from 656 to 486 nm, for an Abbe number of 5.7, which doesn't count, since the crystal absorbs at or near those wavelengths.", "Sunlight (AM1.5G) offers 20.9 mA/cm² above the band gap of 1.75 eV, of which a film 500 nm thick on a mirror, with no reflection at its front, absorbs 13.9. With only the radiative loss of a perfect absorber with that gap, a film's efficiency would be 18.5%.", "Spin–orbit coupling, which is left out, narrows the band gap by 0.10 eV, but hardly changes the least direct one."]}, "run_times": {"this_property": ["HSE06 single point with band energies (9 atoms, 80 k-points, bands at 3 k-points): 32 s on 16 vCPUs (AMD EPYC).", "r²SCAN+rVV10 single point with independent-particle optics (9 atoms, 80 k-points, 124 bands, k·p interpolation between the k-points): 53 s on 4 vCPUs (AMD EPYC).", "r²SCAN+rVV10 single point with independent-particle optics (9 atoms, 80 k-points, 1 k-point for the optics, 27 empty bands): 26 s on 4 vCPUs (AMD EPYC).", "Together these used 14 vCPU-minutes."]}}